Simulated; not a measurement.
{"formula": "CsMo3O8", "space_group": "P-3m1", "property": "band gap", "method": {"name": "HSE06, without phonons or spin–orbit coupling", "program": "dft", "known_error": "In our one test on a magnet of a 4d or 5d metal HSE06's gap was about 2 eV wider than the measured one, and in 44 magnetic insulators of 3d metals it missed by 0.7 eV on average."}, "notes": ["Whether the gap is direct is judged in the zone of the magnetic cell, which is twice as large as the crystal's primitive cell and folds its bands.", "An atomic sphere holds only a third to three quarters of a 4d or 5d ion's spin.", "The remaining notes are on the crystal's structure and ground state.", "The gap in r²SCAN+U may be too narrow, but a U on Mo or W can also open a gap in a crystal that is really a metal.", "r²SCAN+U can choose the wrong magnetic order, or give one to a crystal that really has none."], "caution": "Some of these results are doubtful; see the notes after them.", "structure": {"cell": {"a": 5.842, "c": 8.045}, "sites": [["Cs", "1a", 0, 0, 0], ["Mo", "1b", 0, 0, 0.5], ["Mo", "2d", "1/3", "2/3", 0.2777], ["O", "2d", "1/3", "2/3", 0.0633], ["O", "6i", 0.1662, 0.8338, 0.3472]], "relaxed_in": "r²SCAN+U (U = 2.7 eV on Mo)", "starting_structure": "a calculated one from the Open Quantum Materials Database"}, "values": {"band_gap_eV": 2.23, "gap_type": "indirect", "least_direct_gap_eV": 2.4, "sizes_of_the_largest_moments_within_atomic_spheres_μB": {"Mo": 1.6}}, "ground_state": {"method": "r²SCAN+U", "program": "dft", "energy_above_hull_meV_per_atom": 0, "band_gap_eV": 2.45, "magnetic_order": "antiferromagnetic"}, "notes_on_the_results": {"notes": ["HSE06 can hold up moments and open a false gap in a compound of a 4d or 5d metal that is really a metal, as many ruthenates and molybdates are.", "The remaining notes are on the crystal's structure and ground state.", "A non-collinear magnetic order, of which none was calculated, is likely to be lower."]}, "run_times": {"this_property": ["HSE06 single point with band energies (24 atoms, 24 k-points, bands at 5 k-points, spin-polarised): 2.3 min on 16 vCPUs (Intel Xeon).", "PBEsol+U single point (24 atoms, 9 k-points, spin-polarised): 14 s on 4 vCPUs (Intel Xeon).", "HSE06 single point (24 atoms, 24 k-points, spin-polarised): 78 s on 16 vCPUs (Intel Xeon).", "Together these used 59 vCPU-minutes."]}}